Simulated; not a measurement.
{"formula": "ScZrIn6", "space_group": "P4/mmm", "property": "orbital make-up of the electronic states", "method": {"name": "r²SCAN, with Löwdin's projections of the states", "program": "our DFT code", "known_error": "In our tests on 61 crystals, our DFT code and VASP agreed within 0.05 eV on a centre and 1 point on a share nine times in ten, but another choice of orbitals often changes a share by 10 to 60% of itself, and typically moves a centre by 0.1 eV, or by 0.3 for an early metal's d and 0.7 for a metal's p."}, "notes": ["Our DFT code projects the states on free atoms' orbitals, made orthogonal by Löwdin's method, and our own script averages over energy, so counts and shares are approximate.", "A shell's centre is the mean energy of the middle 80% of its filled states, over all its element's atoms, and its marks are the means around their 10% and 90% points. Its count includes its share of the bonds, so a formally empty shell has one too.", "Energies are from the Fermi level, and states are counted down to −17 eV. A shell may have gaps between its marks, so its centre is a mean and needn't be a level. Weight in a distant band can pull a mark far out, and the centre too.", "Densities of states are of both spins, and are converged to about 5%, except beside narrow peaks and in dips. Those at the Fermi level are averaged over about 0.1 eV, so beside a steep edge they take in its tail.", "The rest of the states lies in shells that aren't named, such as most elements' outer s, or in no orbital, as between the atoms. Most metals' empty p shells aren't projected on, so their neighbours' counts and shares take in part of that weight.", "The d shell of Sc is wide enough to take in part of the neighbours' states, so its weight in the filled states and at the Fermi level can be too high.", "These states are calculated without spin–orbit coupling, which would split In 5p."], "values": {"filled_shells": {"Sc 3d": {"electrons_per_atom": 2.0, "centre_eV": -1.91, "lower_mark_eV": -5.3, "upper_mark_eV": -0.4}, "Zr 4d": {"electrons_per_atom": 3.3, "centre_eV": -2.2, "lower_mark_eV": -5.5, "upper_mark_eV": -0.5}, "In 5s": {"electrons_per_atom": 1.1, "centre_eV": -5.9, "lower_mark_eV": -9.3, "upper_mark_eV": -1.8}, "In 5p": {"electrons_per_atom": 2.1, "centre_eV": -3.74, "lower_mark_eV": -8.0, "upper_mark_eV": -1.0}}, "states_at_the_fermi_level_per_eV_per_atom": 0.35, "mean_states_per_eV_per_atom_in_ranges_from_the_fermi_level": {"−1.5 to 0 eV": 0.39, "−0.3 to 0 eV": 0.38, "0 to 0.3 eV": 0.43, "0 to 1.5 eV": 0.72}, "shares_at_the_fermi_level_percent": {"In 5p": 36, "In 5s": 21, "Zr 4d": 21, "Sc 3d": 17, "the rest": 5}, "states_at_the_fermi_level_per_eV_per_atom_of_its_element": {"Sc 3d": 0.47, "Zr 4d": 0.57, "In 5s": 0.099, "In 5p": 0.17}}, "structure": {"cell": {"a": 4.48, "c": 8.962}, "sites": [["Sc", "1a", 0, 0, 0], ["Zr", "1b", 0, 0, 0.5], ["In", "1c", 0.5, 0.5, 0], ["In", "1d", 0.5, 0.5, 0.5], ["In", "4i", 0, 0.5, 0.2489]], "relaxed_in": "r²SCAN", "starting_structure": "a calculated one from the Alexandria database"}, "ground_state": {"method": "r²SCAN", "program": "our DFT code", "energy_above_hull_meV_per_atom": 20, "magnetic_order": "none"}, "notes_on_the_results": {"notes": ["Within 1.5 eV of the Fermi level the density of states, per eV and atom and averaged over about 0.1 eV, is highest (1.25) at the upper end of that range. Within 1.5 eV of the Fermi level it is lowest (0.33) at −0.05 eV."]}, "run_times": {"this_property": ["Our DFT code, r²SCAN single point with density of states (8 atoms, 256 k-points, 1,800-point k-mesh for the density of states): 15 s on 16 vCPUs (AMD EPYC)."]}}